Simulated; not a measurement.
{"formula": "Na2PtH6", "space_group": "Fm-3m", "property": "self-trapping of a carrier as a small polaron", "of": {"carrier": "electron"}, "method": {"name": "r²SCAN supercell at one k-point, searched from several distortions in PBEsol, with the carrier's self-interaction avoided by taking its energy from an orbital of the distorted, neutral cell and its forces from a run with a twentieth of it", "program": "VASP 6.6.1, with our DFT code for the permittivities", "known_error": "In 34 cases in oxides and halides, of which only three were free holes, it agreed with measurement on whether a carrier traps itself."}, "notes": ["A starting distortion around a single atom was calculated for Pt, and for no other element.", "The values leave out spin–orbit coupling.", "The remaining notes are on the crystal's structure and ground state.", "The gap in r²SCAN is typically 20 to 30% too narrow, by our tests.", "With spin–orbit coupling a gap in r²SCAN is usually too narrow, so it needn't be nearer the real one than the gap without."], "structure": {"cell": {"a": 7.266}, "sites": [["Na", "8c", 0.25, 0.25, 0.25], ["Pt", "4a", 0, 0, 0], ["H", "24e", 0.2251, 0, 0]], "relaxed_in": "r²SCAN", "starting_structure": "a calculated one from the Materials Project"}, "values": {"trapping_energy_eV": 0.0}, "ground_state": {"method": "r²SCAN", "program": "our DFT code", "energy_above_hull_meV_per_atom": 0, "magnetic_order": "none"}, "notes_on_the_results": {"notes": ["The supercell has 72 atoms, and its images lie 10.3 Å apart. In that cell, at one mean-value k-point, away from Γ, VASP relaxed one starting distortion with PBEsol, in which it never bound the electron, and then that one with r²SCAN. In r²SCAN, at that k-point, the undistorted cell's lowest empty orbital is 77% on Pt and 20% on H, counting only what lies within spheres about the atoms, which would miss much of it if it is s-like.", "No self-trapped electron was found. From the likeliest starting structure it spread too far to count as localised in both functionals, even when the forces that it exerts on the atoms were artificially increased. So the trapping energy is given as 0. A large polaron, wider than the cell, isn't ruled out."]}, "run_times": {"this_property": ["Our DFT code, r²SCAN single point (9 atoms, 5×5×5 k-mesh): 3 s on 4 vCPUs (Intel Xeon 6975P-C).", "Our DFT code, r²SCAN DFPT Γ-point phonons, permittivity and Born charges with their ground state (9 atoms, 5×5×5 k-mesh, further k-points of its own for the field's response): 14 s on 4 vCPUs (Intel Xeon)."]}}